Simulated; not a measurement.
{"formula": "MnRu2Zn", "space_group": "P4/mmm", "property": "relaxed structure and formation energy", "method": {"name": "r²SCAN", "program": "our DFT code", "known_error": "On magnetic metals in our tests, it missed measured formation enthalpies by 0.08 eV per atom and volumes by 2% on average. Its competing phases and elements may have used any of our builds. Put on one zero, their energies agreed within 0.13 meV per atom in nine of ten, but about one magnetic run in fifty ended in another state."}, "notes": ["A learned potential took the relaxation's first steps, and DFT finished it. No distortion of lower symmetry was looked for, except any that an order of spins or orbitals brings, so the crystal may be unstable against one.", "The hull is built from a list of measured and predicted phases of these elements, in the same method. Most of those were relaxed by a learned potential and then loosely by DFT, which in a few left the potential's cell as it was.", "In our tests the cohesive energies of 22 transition metals missed by 0.4 eV per atom on average, and a compound carries its elements' errors in proportion.", "The states at the Fermi level are averaged over about 0.1 eV.", "r²SCAN can give a metal moments that are too large, or that the real one lacks, and can choose the wrong order."], "values": {"formation_energy_eV_per_atom": -0.07, "energy_above_hull_meV_per_atom": 49, "cohesive_energy_eV_per_atom": 4.39, "band_gap_eV": 0.0, "states_at_fermi_level_per_eV_per_atom": 0.44, "unenhanced_sommerfeld_coefficient_mJ_per_K2_per_mol_of_atoms": 1.03, "density_g_per_cm3": 10.08, "volume_Å3_per_atom": 13.28, "magnetic_order": "antiferromagnetic", "kind_of_order_is_decided_in_this_method": true, "net_moment_μB_per_formula_unit": 0.0, "dimensions_of_bonding": 3, "is_polar": false, "nearest_neighbours_Å": {"Mn–Ru": 2.56, "Ru–Zn": 2.61}, "neighbours": {"Mn": "8 Ru at 2.56 Å, 4 Mn at 2.97 Å and 2 Zn at 3.02 Å", "Ru": "4 Mn at 2.56 Å, 4 Zn at 2.61 Å and 6 Ru (1 at 2.94, 4 at 2.97 and 1 at 3.10 Å)", "Zn": "8 Ru at 2.61 Å, 4 Zn at 2.97 Å and 2 Mn at 3.02 Å"}, "lowest_mixture_of_other_formulas": [{"formula": "MnRu", "space_group": "Pm-3m", "share_of_atoms": 0.5, "formation_energy_eV_per_atom": -0.122, "structure_is_by_analogy": true}, {"formula": "RuZn3", "space_group": "I4/mmm", "share_of_atoms": 0.333, "formation_energy_eV_per_atom": -0.175, "structure_is_from": "the Materials Project"}, {"formula": "Ru", "share_of_atoms": 0.167}], "energy_above_that_mixture_meV_per_atom": 49}, "structure": {"cell": {"a": 2.966, "c": 6.039}, "sites": [["Mn", "1a", 0, 0, 0], ["Ru", "2h", 0.5, 0.5, 0.2432], ["Zn", "1b", 0, 0, 0.5]], "relaxed_in": "r²SCAN", "before_relaxation": {"source": "a calculated one from the Alexandria database", "space_group": "P4/mmm", "cell": {"a": 2.968, "c": 6.118}, "sites": [["Mn", "1a", 0, 0, 0], ["Ru", "2h", 0.5, 0.5, 0.2398], ["Zn", "1b", 0, 0, 0.5]]}}, "repeats": [{"of": "relaxation and ground state", "report": ["VASP relaxed MnRu₂Zn again in r²SCAN, from our DFT code's structure but with its own starting spins, with VASP's own PAW files and energies of the elements. Our DFT code's values are in brackets.", "It has space group P4/mmm, with a = 2.968 Å (2.966 Å), c = 6.036 Å (6.039 Å), and no atom shifted by more than 0.001 Å within the cell.", "Formation energy: −0.067 eV per atom (−0.070).", "Volume: 13.29 Å³ per atom (13.28).", "Gap: 0.00 eV (0.00).", "Net moment: 0.00 μB per formula unit (0.00).", "Largest site moment: 3.16 μB (3.16).", "Magnetism: antiferromagnetic, with no net moment. Spins are parallel out to 5.94 Å, and opposed in all of the Mn–Mn pairs at 6.04 Å and in none at 6.64 Å. The spins form alternating (001) layers, 6.0 Å apart. The moments within atomic spheres, whose radii are about 0.4 of each atom's shortest bond and so grow with it, are Mn ±3.16, Ru ±0.42 μB.", "This is the lowest state found from nine collinear starts. On the structure relaxed from parallel spins, rougher runs with fewer k-points give the states these energies in meV per Mn, by the share of Mn–Mn pairs that are opposed: this order (none at 2.97 Å and all at 6.04 Å), −14.2; parallel on Mn with Ru opposed, 0; half at 2.97 Å and all at 6.04 Å, +30; half at 2.97 Å and none at 6.04 Å, +49; all at 2.97 Å and all at 6.04 Å, +63. With each relaxed and with the full k-points, this state lies 20 meV per Mn below the state whose large Mn spins are parallel. The list leaves out further states, from +49 up."], "run_times": {"this_calculation": ["The learned potential PET-OMat, finite-difference Hessian to precondition DFT's relaxation, 5 runs: from 9 s to 15 s (both of those: 8 atoms) on 4 vCPUs, summing to 57 s."]}}], "notes_on_the_results": {"notes": ["The formation energy is relative to antiferromagnetic δ-Mn (lower in r²SCAN than its usual form), hcp Ru and hcp Zn.", "Another structure of this formula, one built by analogy with a form of VRu₂Zn, in space group Fm-3m, lies 21 meV per atom above the crystal."]}, "run_times": {"relaxation_and_ground_state": ["The learned potential PET-OMat, first guess at the structure, which DFT may not use (4 atoms): 10 s on 4 vCPUs (AMD EPYC).", "Our DFT code, r²SCAN single point, 2 runs (4 atoms, spin-polarised): 10 s (192 k-points) and 17 s (784 k-points, light settings) on 4 vCPUs (AMD EPYC).", "Our DFT code, r²SCAN relaxation (4 atoms, 810 k-points, spin-polarised, 7 steps): 20 s on 4 vCPUs (AMD EPYC).", "Our DFT code, r²SCAN relaxation, 3 runs (spin-polarised): from 11 s (8 atoms, 507 k-points, 7 steps) to 18 s (4 atoms, 3,872 k-points, 5 steps) on 16 vCPUs (AMD EPYC), summing to 41 s.", "Our DFT code, r²SCAN single point, 10 runs (spin-polarised): from 9 s (4 atoms, 784 k-points, light settings) to 19 s (8 atoms, 864 k-points) on 4 vCPUs (AMD EPYC), summing to 2.1 min.", "Our DFT code, r²SCAN single point, 2 runs (16 atoms, spin-polarised, light settings): 16 s (250 k-points) and 21 s (256 k-points) on 16 vCPUs (AMD EPYC).", "Our DFT code, r²SCAN single point with band energies (8 atoms, 864 k-points, bands at 207 k-points, spin-polarised): 15 s on 16 vCPUs (AMD EPYC).", "Together these used 37 vCPU-minutes."]}}